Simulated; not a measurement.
{"film": "amorphous InGaZnO₄ of low density (4.75 g/cm³)", "defect": "one H in an oxygen vacancy", "method": "Plane-wave PAW DFT in VASP 6.6.1, with the potentials In_d, Ga_d_GW, Zn, O and H, at 450 eV, in a periodic amorphous cell of about 72 metal atoms, made self-consistent at the one k-point (¼, ¼, ¼). Each run begins with a rough one in PBEsol, which in a charged cell gives a BRMIX warning, as it starts from neutral atoms. Every run is a single point at a structure that r²SCAN relaxed in our DFT code, in a cell that a learned potential had quenched. A defect's structure is a minimum from a search about one site. It needn't be the lowest there, nor its charge the stable one. The cell has one defect for about 100 O, and a uniform background cancels any charge. Its O are matched to the perfect film's by the least movement, which also names any vacant site, and a distance from the defect is from the nearest of that site and its H. r²SCAN and LAK are meta-GGAs, and HSE06 is a screened hybrid. A shift is a core electron's binding energy, as XPS sees it, less its element's mean in the perfect cell. An initial-state shift has no hole, and is that of the depth of r²SCAN's 1s level, for the metals too. A shift with the hole comes from the cost in total energy of taking an electron from one atom's O 1s, In 3d, Ga 2p or Zn 2p shell and out of the cell, while the valence electrons relax, without spin, and the atoms and the other core electrons are held. That cost less the 1s level's depth is set against its mean over eight O, or two atoms of that metal, drawn at random from the perfect cell, and the difference is added to the initial-state shift. A defect's cell is aligned with the perfect one on the levels of the half of the atoms that lie furthest from the defect. The atoms described are any hydroxyl's O, the nearest metal to any H on metal and, where electrons are trapped, the nearby metal or pair of metals whose spheres gain most s electrons in r²SCAN. Beside an H, those must also match the metals that hold the electrons in our DFT code. If that leaves no O or no metal, the most changed one is added, which is that within 4 Å whose 1s level the defect moves most, up or down. In, Ga and Zn count as bonded to O within 2.65, 2.35 and 2.5 Å, and to H within 2.45, 2.2 and 2.25, and H to O within 1.3.", "film's_making": "The film is modelled by 8 cubic, periodic and stoichiometric cells of 168 atoms, with no surface and no hydrogen of their own. A learned potential cooled each from a melt, at 10 K/ps from 1,900 to 700 K, in a swollen box that it then released, which left it less dense, with wider voids. r²SCAN relaxed the cells to zero pressure, though a cube keeps a shear stress of about 1 GPa, and aged them: it put a vacancy (neutral, and +2) or a proton at each O, or a hydride beside each metal atom, relaxed, undid that and relaxed again, and kept any form that was over 0.04 eV lower with no O–O or metal–metal bond. A wider search can still find lower ones. A sputtered or ALD film isn't made so, and its structure may differ.", "known_errors": "An initial-state shift can have the wrong sign beside a defect: in our first 450 or so defects, r²SCAN's hole added 0.4 to 1.0 eV at a hydroxyl, and took 0.3 to 1.0 eV from a metal with trapped electrons, 0.2 ± 0.1 from a hydride's metal and 0.1 ± 0.2 from an O beside a vacancy. Beside a charged defect that was alone, with no free carriers, the shifts would be roughly 0.2 eV higher for each positive charge and lower for each negative one, which can be 100% of them, and that isn't added. The few drawn atoms leave the zero of the shifts with a hole unsure by about 0.04 eV, or 8% of a shift of 0.5 eV. In five defects' cells, a cutoff of 600 eV or four k-points moved r²SCAN's shifts by at most 0.01 eV, or 2% of their mean size. Between gases, such shifts were within about 5% of those of PySCF with all electrons, though each metal had only two or three gases. No larger cell was tried, and no second code has repeated a film.", "lab_check": "Against hydroxyls' measured O 1s shifts in eight crystalline hydroxides and oxyhydroxides, r²SCAN's were 14% (0.16 eV) off on average, mostly too small, which passes our bar of 25%. LAK's and HSE06's were 12% off. In amorphous InGaZnO₄, ZnGa₂O₄ and ZnAl₂O₄, seven separations of O 1s from a metal's line, less the same in that metal's own oxide, were 92% (0.23 eV) off in r²SCAN, which misses that bar, though the sources themselves scatter by 0.1 to 0.3 eV. The shifts of metal–metal bonds in GaSe and InSe had the right sign and were 33% too small, but are too few for a test. No shift at a vacancy or a hydride was checked.", "series": "XPS shifts: single H atoms in oxygen vacancies in amorphous InGaZnO₄ of low density (4.75 g/cm³)", "cell": {"name": "cell 1, site 100", "atoms_with_no_defect": "In24 Ga24 Zn24 O96", "side_Å": 13.92, "film's_density_g/cm³": 4.75}, "charge": "+1", "hydrogen_is": "H on metal", "metals_about_the_vacant_site_in_the_perfect_film": "InGaZn2", "atoms_within_4_Å_of_the_defect_or_described_below,_by_their_numbers_in_this_cell,_xyz_in_Å": "the vacant site: 0.43 -0.12 -0.26; H 167: 0.00 0.00 0.00; Zn 53: -0.71 -0.09 -1.48; Zn 67: 0.41 1.22 1.08; Ga 26: 1.03 -2.21 -0.38; O 113: 2.54 -1.14 -0.39; O 164: 0.84 -0.22 -2.60; In 8: 2.48 0.57 -1.58; O 79: -0.78 -2.23 -0.99; O 155: 2.10 1.81 0.07; O 105: 1.35 -0.18 2.31; O 137: -1.64 1.56 1.54; O 156: -1.51 -1.26 2.23; O 93: -2.24 1.00 -1.69; O 151: 1.02 -2.69 1.41; Zn 58: 2.70 -1.30 1.54; In 4: -2.31 -2.34 0.60; Ga 46: 0.20 -1.63 2.92; O 96: -3.48 -0.90 -0.20; In 16: -3.34 1.38 0.21; Ga 44: -2.35 0.29 2.75; O 90: 1.58 -3.16 -1.92; Ga 40: 1.50 -1.78 -3.34; O 152: 0.97 2.56 2.56; O 144: -0.36 3.81 0.11", "atoms": [{"line": "O 1s of atom 79", "is": "the most changed O within 4 Å", "neighbours_(and_how_many_O_each_metal_has)": "Ga at 1.91 Å (4 O), In at 2.14 Å (5 O), Zn at 2.20 Å (3 O), In at 2.21 Å (4 O)", "from_the_defect_Å": 2.54, "in_the_perfect_film": "Ga at 2.03 Å (5 O), In at 2.09 Å (5 O), In at 2.16 Å (4 O), Zn at 2.21 Å (4 O)", "moved_from_there_Å": 0.12, "initial-state_shift_in_r²SCAN_eV": 1.0, "of_which_the_change_from_the_perfect_film_eV": 0.43, "shift_with_the_hole_eV": {"r²SCAN": 0.8, "LAK": 0.83, "HSE06": 0.85}}, {"line": "Zn 2p of atom 53", "is": "the nearest metal to an H on metal", "neighbours": "O at 1.89, 1.91 and 2.20 Å; H at 1.65 Å; nearest metal Ga at 2.96 Å", "from_the_defect_Å": 1.65, "in_the_perfect_film": "O at 1.89, 1.94, 1.95 and 2.21 Å; nearest metal Ga at 2.89 Å", "moved_from_there_Å": 0.34, "initial-state_shift_in_r²SCAN_eV": 0.78, "of_which_the_change_from_the_perfect_film_eV": 0.51, "shift_with_the_hole_eV": {"r²SCAN": 0.39, "LAK": 0.38, "HSE06": 0.41}}], "other_atoms_within_4_Å": {"columns": "the atom (and its neighbours), its distance from the defect in Å, its initial-state shift in r²SCAN, and the change in that from the perfect film, in eV", "rows": ["Zn 67 (4 O and 1 H, was 5 O) 1.68 0.15 0.58", "Ga 26 (4 O, was 5 O) 2.18 0.69 0.35", "O 113 (InGaZn, was In2GaZn) 2.35 -0.03 0.04", "O 164 (InGaZn) 2.38 0.12 0.26", "In 8 (4 O, was 5 O) 2.53 0.28 0.16", "O 155 (In2GaZn) 2.57 -0.15 0.10", "O 105 (InGaZn2) 2.68 0.09 0.03", "O 137 (In2GaZn) 2.73 -0.15 -0.05", "O 156 (InGa2) 2.97 0.38 0.00", "O 93 (InGaZn2) 2.98 0.31 -0.01", "O 151 (InGa2Zn) 3.12 0.38 0.08", "Zn 58 (4 O) 3.13 0.50 -0.10", "In 4 (4 O) 3.34 0.57 0.09", "Ga 46 (5 O) 3.35 -0.06 0.05", "O 96 (In2Zn) 3.60 -0.08 0.03", "In 16 (6 O) 3.62 0.22 0.01", "Ga 44 (4 O) 3.63 0.07 0.01", "O 90 (InGa3) 3.65 0.93 0.15", "Ga 40 (4 O) 3.66 0.21 0.34", "O 152 (In3Zn) 3.75 0.04 0.05", "O 144 (InZn2) 3.83 -0.71 0.04"]}, "initial-state_shifts_in_r²SCAN_of_the_cell's_95_O": {"mean_change_from_the_perfect_film_of_the_13_within_4_Å_eV": 0.09, "greatest_eV": {"here": 1.29, "at_the_same_sites_in_the_perfect_film": 1.22}, "number_over_+0.8_eV": {"here": 7, "at_the_same_sites_in_the_perfect_film": 2}}, "rough_addition_to_the_shifts_beside_the_defect_if_it_were_alone,_with_no_background_or_free_carriers,_as_a_point_charge_in_the_film's_calculated_static_permittivity_eV": 0.31, "mean_seconds_for_one_hole_on_16_vCPUs,_with_the_last_two_starting_from_r²SCAN's_orbitals": {"the start in PBEsol": 219, "r²SCAN": 360, "LAK": 436, "HSE06": 2346}, "run_times": ["r²SCAN ground state, with core levels and field gradients, in VASP, 2 runs (168 atoms): 685 to 841 s each on 16 vCPUs (AMD EPYC, Intel Xeon).", "single points with a core hole in r²SCAN, then LAK, then HSE06, in VASP, 2 runs (168 atoms): 2,967 to 3,761 s each on 16 vCPUs (AMD EPYC).", "LAK ground state, with core levels and field gradients, in VASP (168 atoms): 1,140 s on 16 vCPUs (Intel Xeon).", "HSE06 ground state, with core levels and field gradients, in VASP (168 atoms): 3,894 s on 16 vCPUs (AMD EPYC)."]}